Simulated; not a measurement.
{"formula": "SrMn2AsN2", "space_group": "P-1", "property": "refractive index and optical absorption", "method": {"name": "r²SCAN by independent particles, moved to HSE06's gap, without excitons, local fields, phonons or spin–orbit coupling", "program": "dft", "known_error": "Our tests don't cover a spectrum that fails its checks."}, "notes": ["HSE06 can hold up moments and open a false gap in a compound that is really a metal, as many with one d electron or a mixed valence are.", "The remaining notes are on the crystal's structure and ground state.", "r²SCAN can choose the wrong magnetic order, or give one to a crystal that really has none."], "caution": "Some of these results are doubtful; see the notes after them.", "values": {"refractive_index_at_589_nm": null, "onset_of_direct_absorption_at_1_per_μm_eV": null}, "structure": {"cell": {"a": 5.251, "b": 6.756, "c": 7.008, "alpha": 102.85, "beta": 96.46, "gamma": 107.28}, "sites": [["Sr", "2i", 0.2198, 0.219, 0.3583], ["Mn", "2i", 0.1014, 0.6401, 0.1884], ["Mn", "2i", 0.4012, 0.3588, 0.8288], ["As", "2i", 0.2957, 0.6967, 0.8996], ["N", "2i", 0.0711, 0.1832, 0.7214], ["N", "2i", 0.3722, 0.613, 0.3432]], "relaxed_in": "r²SCAN", "starting_structure": "a calculated one from the Alexandria database"}, "ground_state": {"method": "r²SCAN", "program": "dft", "energy_above_hull_meV_per_atom": 215, "magnetic_order": "antiferromagnetic"}, "notes_on_the_results": {"notes": ["The unshifted direct gap is under 0.15 eV. The dipoles grow as one over that gap, and a shift doesn't shrink them, so the absorption near the edge can be far too high. So none of the figures in these notes is given as a value.", "Optical spectrum by independent particles, in the DFT code with r²SCAN, without excitons, local fields, phonons or spin–orbit coupling. Every transition is moved up by 0.56 eV, which makes the least direct gap 0.67 eV, as in HSE06. The band gap in HSE06 is 0.65 eV, and without phonons nothing is absorbed between the two.", "The transition across r²SCAN's least direct gap is weak: its Kane energy 2|p|²/m is 0.21 eV, as a mean over polarisations. The first one at that point whose mean Kane energy is 1 eV or more lies 2.74 eV higher. But absorption is strong just above that gap, from transitions at other k-points, so this one doesn't describe the edge, which is given no Kane energy.", "Averaged over polarisations, absorption reaches 1 per μm (10⁴ cm⁻¹) at 0.67 eV, which is 0.02 eV above the band gap of 0.65 eV, and 10 per μm at 0.69 eV. At 589 nm (2.10 eV) it is 23 per μm.", "Some polarisation reaches 1 per μm at 0.67 eV, and at 0.90 eV all of them do, a spread of 0.23 eV. The first polarisation lies nearly perpendicular to the bc plane and the last at 47° from b, 86° apart.", "Up to 8 eV, the mean ε₂, smoothed by 0.1 eV, has peaks of 28 at 0.8 eV, 12 at 1.6 eV, 9.6 at 2.8 eV and 5.8 at 6.4 eV.", "With the ions held, the mean permittivity is 18.89 in the static limit, for a long-wave index of 4.35 and a birefringence of 3.413. At 589 nm the mean refractive index is 2.57 (2.19 at 50° from c, 2.88 at 9° from a and 2.71 at 40° from c), with a birefringence of 0.683. That photon's energy lies above the direct gap, so the index there is the real part of a complex one, and can change fast with the wavelength. The mean index rises by 0.1681 from 656 to 486 nm, for an Abbe number of 9.5, which doesn't count, since the crystal absorbs at or near those wavelengths.", "Sunlight (AM1.5G) offers 61.1 mA/cm² above the band gap of 0.65 eV, of which a film 500 nm thick on a mirror, with no reflection at its front, absorbs 61.1. With only the radiative loss of a perfect absorber with that gap, the film's efficiency would be 21.4%.", "The shift exceeds the gap that it corrects, so the strength of the absorption near the edge is uncertain. In a magnet one shift for all transitions is crude, and those within an ion's own shell, which colour many such crystals, are missing.", "The remaining notes are on the crystal's structure and ground state.", "The crystal's relaxation began in space group P2_1/m with 12 atoms in the primitive cell, and didn't keep that symmetry.", "Calculated moments can open a gap as narrow as this crystal's in one that is really a metal, as r²SCAN's do in TaSe₂, though a real gap may also be wider."]}, "run_times": {"this_property": ["HSE06 single point with band energies, 2 runs (24 atoms, 18 k-points, spin-polarised): 86 s (bands at 11 k-points) and 98 s (bands at 7 k-points) on 16 vCPUs (AMD EPYC).", "PBEsol+U single point, 4 runs (24 atoms, 8 k-points, spin-polarised): 13 to 16 s each on 4 vCPUs (AMD EPYC), summing to 58 s.", "PBEsol+U search for the lowest filling of the orbitals (24 atoms, 8 k-points, spin-polarised, light settings): 42 s on 4 vCPUs (AMD EPYC).", "HSE06 single point (24 atoms, 18 k-points, spin-polarised): 53 s on 16 vCPUs (AMD EPYC).", "r²SCAN single point with independent-particle optics (24 atoms, 240 k-points, 120-point k-mesh for the optics, 279 bands, k·p interpolation between the k-points, spin-polarised): 4.1 min on 16 vCPUs (AMD EPYC).", "r²SCAN single point with independent-particle optics (24 atoms, 240 k-points, 1 k-point for the optics, 89 empty bands, spin-polarised): 3.5 min on 16 vCPUs (AMD EPYC).", "Together these used 3.2 vCPU-hours."]}}